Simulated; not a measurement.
{"step": "CH3C(CH)CH2* → CH3C(CH)CH* + H*", "face": "IrAl(110)", "about": "Part of a network of reactions for the thermal atomic layer deposition of IrAl on itself. The slab was cut from the crystal at rev-vdW-DF2's lattice (a = 3.006 Å), and is 6.5 Å thick, with its lowest 50% of atoms held and Al and Ir outermost. In rev-vdW-DF2 it had the lowest surface energy, by only 1 to 3%, of 8 endings of 5 low-index faces that aren't polar, each in its smallest cell, at chemical potentials midway between those of the film's equilibria with its two neighbouring solids. In rev-vdW-DF2's tests of this slab with Cl, CO and an adatom, a finer k-mesh than the energies' moved an energy of adsorption by up to 0.04 eV (2.2%), a wider cell (where the site was the same) by 0.02 eV (1.0%), and more held layers by 0.08 eV (4.1%), where the percentages are of those energies' mean size.", "method": "Plane-wave PAW DFT in our DFT code. rev-vdW-DF2 made the structures and vibrations, from starts that learned potentials proposed, and r²SCAN+rVV10, optB88-vdW and RPBE are single points on those structures. optB88-vdW is close kin to rev-vdW-DF2, so their agreement shows little, and RPBE has no dispersion, so it binds large fragments too weakly. A star marks what is adsorbed. Each fragment is alone in its cell on a clean face, where a film that grows is crowded and rough. Energies are electronic, with no zero-point energy unless they say so. The slab is Al32Ir32, with its lowest 32 atoms held, in a cell of 1.02 nm² by 25 Å, with a dipole correction. Its k-mesh is 2×2 shifted for structures and 3×3 for energies, which are extrapolated from a Gaussian smearing of 0.2 eV. Each energy had a search for lower electronic states. rev-vdW-DF2's also tested for a magnet, and the other methods have spin only where it found one. Wavenumbers are with the slab held still, so by the reduced mass the stretch of a bond to one of its atoms is too low, by up to about half where that atom is much the lighter. Reactants and products are each at their lowest found, and apart, from runs that aren't among those timed here. Atoms count as bonded within 1.22 times the sum of their covalent radii plus 0.1 Å, and hollows of different stacking aren't told apart.", "search": "The learned potential PET-MAD began 18 scans and 40 guesses with the bonds half made, and refined the lowest, which it also tried at 24 other places. Another learned potential climbed from 32 copies of the lowest tops. DFT tried 2 of the lowest paths, and a lower one may exist. Moves between sites and conformers are taken to be faster than the step. One calculator jumped between all these structures, which is the likely cause of any warning on its trajectory's energy.", "known_errors": ["Against 15 barriers of small molecules on Ru, Rh, Ir and NiAl, derived from measurements (three are those of functionals that match molecular beams, one of them RPBE), the mean absolute error was 0.41 eV (46% of the mean size) in rev-vdW-DF2, 0.50 (55%) in r²SCAN+rVV10, 0.35 (39%) in optB88-vdW and 0.16 (18%) in RPBE. On average rev-vdW-DF2 put the 7 from the gas 0.56 eV (77%) too low, the 5 splittings on the surface 0.29 eV (31%) too low and the 3 recombinations 0.28 eV (22%) too high. In rev-vdW-DF2, 29 differences between them of over 0.2 eV (0.87 on average) were 58% off, and 86% had the right sign. So rev-vdW-DF2 missed our pass mark (0.2 eV and 25%, with differences under 50% off and 85% right in sign). RPBE met it. Trends between faces are barely tested. No measured case had a halogen, a precursor or a large ligand, or was on Mo or a silicide.", "A random 162 steps were searched again on PET-MAD alone, about three times as hard and from another seed. In rev-vdW-DF2 its top was over 0.1 eV lower (about 14% of a typical barrier) in 24, and that much higher in 11. Only 10 of the lower ones were converged saddles that lead to the products, and those were at most 0.5 eV lower.", "As a test of the program alone, VASP made r²SCAN+rVV10 single points on the same structures for 1099 steps of smaller fragments without spin. Its barriers differed from our DFT code's by a mean 0.004 eV (0.6% of their mean size), and by at most 0.03."], "outcome": "The top is a saddle that was converged on DFT's forces, with a negative curvature along its mode. DFT relaxations from its two sides gave the structures before and after it. Those could stop at 0.05 eV/Å, so either may be a shelf and no true minimum.", "top_above_the_reactants_eV": {"rev-vdW-DF2": 0.43, "r²SCAN+rVV10": 0.36, "optB88-vdW": 0.52, "RPBE": 0.46, "range": "0.16 eV, 36% of their mean size (0.16 eV without RPBE)"}, "reaction_energy_eV": {"rev-vdW-DF2": -0.27, "r²SCAN+rVV10": -0.33, "optB88-vdW": -0.25, "RPBE": -0.35, "range": "0.10 eV, 33% of their mean size (0.08 eV without RPBE)", "signs": "agree"}, "rates": {"about": "By transition-state theory, at kT/h over the highest in free energy of the top and the two sides, with no tunnelling, diffusion or count of equivalent paths. Where two fragments meet, a constant is per site, and is to be multiplied by both coverages. The adsorbate's atoms vibrate harmonically on a rigid slab, with imaginary modes and those under 50 cm⁻¹ raised to that, which understates the entropy of what is loosely bound.", "°C": [200, 300, 400], "forward": {"rev-vdW-DF2_zero_point_change_to_the_top_eV": -0.14, "rev-vdW-DF2_prefactor_over_the_top_at_300_°C_per_s": "2.8e+13", "log10_rate_constant_per_s": {"rev-vdW-DF2": [10.3, 10.9, 11.4], "r²SCAN+rVV10": [11.1, 11.6, 11.9], "optB88-vdW": [9.3, 10.1, 10.7], "RPBE": [10.0, 10.7, 11.2], "range": [1.8, 1.5, 1.2], "range_without_RPBE": [1.8, 1.5, 1.2]}}, "backward": {"rev-vdW-DF2_zero_point_change_to_the_top_eV": -0.01, "rev-vdW-DF2_prefactor_over_the_top_at_300_°C_per_s": "2.8e+12", "log10_rate_constant_per_s": {"rev-vdW-DF2": [5.1, 6.4, 7.3], "r²SCAN+rVV10": [5.2, 6.5, 7.4], "optB88-vdW": [4.4, 5.8, 6.8], "RPBE": [4.0, 5.4, 6.5], "range": [1.2, 1.1, 0.9], "range_without_RPBE": [0.8, 0.7, 0.6]}}}, "in_rev-vdW-DF2": {"apart": {"CH3C(CH)CH2*": "C to 1 Al and 1 Ir; C to 1 Al; C to 1 Ir", "CH3C(CH)CH*": "C to 1 Ir (×2)", "H*": "H to 1 Ir"}, "along_the_path": {"before": {"eV_against_the_top_on_the_structures_mesh": -0.53, "parting_C4–H6_Å": 1.11, "bonded": "C to 1 Al and 1 Ir; C to 1 Al; C to 1 Ir"}, "top": {"eV_against_the_top_on_the_structures_mesh": 0.0, "parting_C4–H6_Å": 1.53, "bonded": "C to 1 Ir; C to 1 Al; C to 1 Al and 1 Ir; H to 1 Ir"}, "after": {"eV_against_the_top_on_the_structures_mesh": -0.32, "parting_C4–H6_Å": 2.36, "bonded": "C to 1 Ir; C to 1 Al and 1 Ir; H to 1 Ir"}}, "at_the_top": {"bonds_to_the_slab_Å": {"C1–Ir(s)": [2.0], "C3–Al(s)": [2.53], "C4–Ir(s)": [2.1], "C4–Al(s)": [2.39], "H6–Ir(s)": [1.68]}, "own_bonds_Å": {"C1–C3": 1.42, "C3–C4": 1.41, "C3–C7": 1.51}, "bader_charge_e": -0.66, "bader_charges_e": {"C1": -0.32, "C3": -0.08, "C4": -0.38, "C7": 0.02}, "work_function_eV": {"clean": 5.22, "with_it": 4.48}, "d_band_centre_of_the_bonded_atoms_when_clean_eV": -1.69, "largest_move_of_a_slab_atom_Å": 0.13, "wavenumbers_cm-1": "852i 27 58 124 187 207 291 352 476 567 644 695 806 882 904 990 1012 1132 1195 1326 1355 1367 1429 1440 1844 2937 2974 2992 3009 3027", "structure_Å": "C1 0.00 0.00 1.69; H2 -0.37 -0.84 2.30; C3 1.02 0.75 2.34; C4 1.58 1.89 1.72; H5 2.35 2.40 2.31; H6 0.52 2.97 1.48; C7 1.55 0.32 3.69; H8 0.95 -0.49 4.11; H9 2.59 -0.03 3.60; H10 1.55 1.16 4.40; Ir(s) -0.74 0.30 -0.14; Al(s) 1.95 0.23 0.04; Ir(s) 0.98 2.71 -0.11"}}, "run_times": ["a search for a fragment's poses with the learned potential PET-MAD (74 atoms): 347 s on 16 vCPUs (Intel Xeon).", "a search for a step's saddles with the learned potential PET-MAD (74 atoms): 483 s on 16 vCPUs (Intel Xeon).", "rev-vdW-DF2 search for a saddle and its ends in our DFT code, with the learned potential PET-MAD choosing the steps, 2 runs (74 atoms): 263 to 904 s each on 16 vCPUs (AMD EPYC, Intel Xeon).", "rev-vdW-DF2 relaxation of a slab in our DFT code (64 atoms): 18 s on 16 vCPUs (AMD EPYC).", "rev-vdW-DF2 single point on a slab in our DFT code, with a search for lower electronic states, 3 runs (64 to 74 atoms): 13 to 483 s each on 16 vCPUs (AMD EPYC, Intel Xeon).", "r²SCAN+rVV10 single point on a slab in our DFT code, with a search for lower electronic states, 2 runs (64 to 74 atoms): 79 to 130 s each on 16 vCPUs (AMD EPYC).", "optB88-vdW single point on a slab in our DFT code, with a search for lower electronic states, 2 runs (64 to 74 atoms): 30 to 47 s each on 16 vCPUs (AMD EPYC).", "RPBE single point on a slab in our DFT code, with a search for lower electronic states, 2 runs (64 to 74 atoms): 19 to 46 s each on 16 vCPUs (AMD EPYC, Intel Xeon).", "searches for saddles and their ends with a learned potential, and not DFT (74 atoms): 24 s on one shared H100.", "rev-vdW-DF2 force constants of an adsorbate by finite differences in our DFT code, 2 runs (74 atoms): 362 to 400 s each on 16 vCPUs (AMD EPYC, Intel Xeon)."]}